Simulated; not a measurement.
{"material": "amorphous Zn₅₇Sn₄₃ oxide", "nominal_atomic_percent": {"O": 58.85, "Sn": 17.7, "Zn": 23.46}, "how_its_cells_were_made": "The learned potential PET-MAD-S 1.6 cooled 6 melts of about 102 atoms (starting temperature 2900 to 3500 K) at 64 to 78 K/ps, with its pressure corrected to DFT's, to 45% of their starting temperature, and then to 300 K in a few ps. VASP, in r²SCAN+rVV10 without spin, then relaxed each glass's atoms and volume at 0 K. Springs kept the hot anions from pairing. So fast a quench leaves more disorder than a real glass has, and the composition may really crystallise or unmix.", "cells": 6, "density": {"method": "The volume that VASP's r²SCAN+rVV10 gave after the learned potential's quench.", "known_error": "It was 4% from the measured density (root mean square) in 45 oxide glasses and dense films.", "g_per_cm3": 6.21}, "thermal_conductivity": {"method": "Calculated by the harmonic theory of Allen and Feldman, in r²SCAN+rVV10 without spin, by our plane-wave PAW DFT code. That relaxed each cell's atoms again at its volume, to 0.003 eV/Å, and found its force constants by perturbation theory, at 500 eV and Γ. They were interpolated to 4×4×4 wavevectors, with the long-ranged forces of the Born charges. A mode's diffusivity sums its couplings to the others by the heat flux, and we gave that sum's delta function a Gaussian's standard deviation of 0.96 to 1 meV, which is four spacings of the lower half of the modes. The modes have Bose–Einstein statistics, and the structure is frozen at every temperature. Anharmonicity, the long free paths of sound waves, any electrons' heat and a film's interfaces are left out.", "known_error": "It usually reads low, and it failed its check on films. For about 55 bulk oxide glasses at room temperature, it gave a median 0.8 of the measured value, and 0.65 to 1.1 for eight in ten. About a quarter of those were measured as diffusivities, which we multiplied by our own heat capacities. For 19 oxide and nitride films the median was 0.8 too, but that range was 0.5 to 1.6, and it predicted the changes between one laboratory's films no better than assuming none. In–Zn and In–Ga–Zn oxides read 0.45 to 0.75, and no oxide of Hf or Zr could be checked. Other temperatures are nearly unchecked, and the cold values can be much lower still, as Si₃N₄'s was at 100 K.", "numerical_tests": "In tests on three to fourteen oxide cells each, other k-points, a higher cutoff or HSE06 moved the value at 300 K by under 2%. Twice the atoms moved Al₂O₃'s by 2%, and SiO₂'s by −1 ± 8%. VASP's force constants, with our own sum, agreed within 3% in two cells.", "at_300_k_w_per_m_k": 0.816, "its_standard_error_over_the_cells": 0.008, "by_cell_at_300_k_w_per_m_k": {"1": 0.829, "2": 0.819, "3": 0.835, "4": 0.787, "5": 0.801, "6": 0.826}, "thermal_diffusivity_at_300_k_mm2_per_s": 0.309, "by_temperature_w_per_m_k": {"100 K": 0.461, "150 K": 0.605, "200 K": 0.702, "250 K": 0.77, "300 K": 0.816, "400 K": 0.873, "500 K": 0.903, "600 K": 0.921}}, "minimum_thermal_conductivity": {"method": "Cahill and Pohl's formula, for comparison, with the speeds of sound from Voigt's averages of VASP's r²SCAN+rVV10 elastic constants. For those a learned potential proposed how the ions follow a strain.", "known_error": "For about 75 oxides and nitrides, the value at 300 K was a median 1.0 times the measured one, and 0.7 to 1.6 for eight in ten. Such cells' Young's moduli average about a fifth under the measured ones, so the speeds are probably a tenth low.", "longitudinal_and_transverse_speeds_km_per_s": [5.26, 2.64], "at_300_k_w_per_m_k": 0.98, "at_high_temperature_w_per_m_k": 1.1}, "thermodynamics": {"method": "Our harmonic sums over the same r²SCAN+rVV10 modes of our DFT code, at constant volume.", "known_error": "They weren't checked against measurements. They leave out anharmonicity, expansion, the glass transition and the configurational entropy.", "heat_capacity_j_per_g_k": {"100 K": 0.19, "150 K": 0.276, "200 K": 0.342, "250 K": 0.39, "300 K": 0.425, "400 K": 0.469, "500 K": 0.493, "600 K": 0.508}, "vibrational_entropy_at_300_k_j_per_k_and_mole_of_atoms": 21.5, "zero_point_energy_mev_per_atom": 63.3}, "vibrations": {"method": "Our sums over the same harmonic r²SCAN+rVV10 modes and Allen–Feldman diffusivities of our DFT code, with the cells pooled. A participation ratio is 1 where all atoms share a mode's energy equally.", "known_error": "They weren't checked against measurements. In four cells of various glasses, VASP's wavenumbers agreed within about 5 cm⁻¹ (root mean square). So small a cell describes the lowest band poorly, and overstates a localised mode's participation ratio.", "columns": ["per cent of the modes", "their mean diffusivity in mm²/s", "per cent of the conductivity at 300 K", "their mean participation ratio at Γ", "per cent of the infrared intensity at Γ, by the Born charges of every cell"], "by_wavenumber_per_cm": {"0 to 50": [1.6, 0.886, 5.9, 0.14, 0.3], "50 to 100": [9.0, 0.46, 17.0, 0.28, 1.3], "100 to 150": [12.4, 0.394, 19.7, 0.32, 2.3], "150 to 200": [9.8, 0.375, 14.5, 0.37, 4.0], "200 to 250": [8.7, 0.325, 10.6, 0.38, 5.5], "250 to 300": [7.8, 0.222, 6.3, 0.37, 6.9], "300 to 350": [5.7, 0.179, 3.5, 0.29, 9.1], "350 to 400": [5.8, 0.189, 3.5, 0.24, 14.8], "400 to 450": [6.4, 0.211, 4.0, 0.24, 15.1], "450 to 500": [6.6, 0.24, 4.3, 0.26, 12.7], "500 to 550": [6.5, 0.246, 4.0, 0.26, 9.3], "550 to 600": [5.9, 0.229, 3.1, 0.25, 7.0], "600 to 650": [5.4, 0.191, 2.1, 0.19, 5.3], "650 to 700": [4.2, 0.13, 1.0, 0.13, 3.2], "700 to 750": [3.2, 0.068, 0.4, 0.07, 2.3], "750 to 800": [0.8, 0.029, 0.0, 0.03, 0.8], "800 to 850": [0.1, 0.015, 0.0, 0.02, 0.1]}}, "dielectric_response": {"method": "Perturbation theory in r²SCAN+rVV10 by our DFT code, on a shifted 2×2×2 mesh, with the ions' part from the harmonic modes at Γ. One soft mode can dominate that part in a cell, so these are medians over every cell.", "known_error": "These weren't themselves checked against measurements. In 356 oxide cells both constants were a median 2% above those of a method in VASP, whose static constant erred by about 25% against measured oxides. That one was 1.6 to 1.8 times too high for five of nine films with much La or Zr, and only 0.4 to 0.6 of the four highest measured constants, those of Nb₂O₅, SrTa₂O₆, LaLuO₃ and a bismuth borate.", "electronic_dielectric_constant": 4.32, "static_dielectric_constant": 15.9, "mean_born_charges_e": {"O": -2.07, "Sn": 3.98, "Zn": 2.19}}, "run_times": ["r²SCAN+rVV10 relaxation, perturbation theory with a field and Allen–Feldman sums in our DFT code, 6 runs (100 to 102 atoms): 558 to 849 s each on 16 vCPUs (AMD EPYC)."]}